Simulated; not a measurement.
{"formula": "C26H20N2O2S4", "space_group": "P-1", "property": "spin–orbit splittings at the band edges", "method": {"name": "r²SCAN with spin–orbit coupling", "program": "dft", "known_error": "In our tests on 11 semiconductors with no atom heavier than tellurium, r²SCAN's split-off energies were typically 5% under the measured ones (in Carrier and Wei, arXiv:cond-mat/0403409), while its gaps are usually too narrow, and its spin splittings have had only one test against measurement (Sakano et al., arXiv:1205.3005)."}, "notes": ["The bands, and so the gap, were made self-consistent with spin–orbit coupling, with no atom moved.", "The crystal has an inversion, which with time reversal keeps every level twofold, so no band's spins are split.", "Coordinates of k are in the reciprocal axes of the conventional cell."], "caution": "The crystal's structure or ground state is in some doubt; see the notes after the results.", "values": {"r²SCAN_gap_without_the_coupling_eV": 0.85, "r²SCAN_gap_with_the_coupling_eV": 0.85, "valence_top_at": "zone-boundary point k = (0, 0.5, 0.5)", "conduction_bottom_at": "zone-boundary point k = (0.5, −0.5, 0)", "valence_spin_splitting_meV": 0, "valence_spin_splitting_coefficient_α_eV_Å": 0, "conduction_spin_splitting_meV": 0, "conduction_spin_splitting_coefficient_α_eV_Å": 0}, "structure": {"cell": {"a": 7.295, "b": 7.726, "c": 10.556, "alpha": 70.79, "beta": 77.54, "gamma": 91.35}, "sites": [["C", "2i", 0.0047, 0.4726, 0.0679], ["C", "2i", 0.0622, 0.8827, 0.2409], ["C", "2i", 0.0764, 0.3507, 0.3015], ["C", "2i", 0.0791, 0.9814, 0.9561], ["C", "2i", 0.0893, 0.0305, 0.8123], ["C", "2i", 0.1417, 0.5072, 0.8209], ["C", "2i", 0.2143, 0.847, 0.1565], ["C", "2i", 0.2104, 0.563, 0.5682], ["C", "2i", 0.2283, 0.8955, 0.0116], ["C", "2i", 0.2469, -0.0076, 0.7273], ["C", "2i", 0.3732, 0.7138, 0.5003], ["C", "2i", 0.3839, 0.8615, 0.9225], ["C", "2i", 0.3924, 0.9089, 0.7825], ["H", "2i", 0.0521, 0.847, 0.3508], ["H", "2i", 0.1157, 0.5723, 0.5001], ["H", "2i", 0.2543, 0.0318, 0.6176], ["H", "2i", 0.2597, 0.4263, 0.5937], ["H", "2i", 0.3215, 0.8496, 0.4742], ["H", "2i", 0.3297, 0.7827, 0.1975], ["H", "2i", 0.4506, 0.698, 0.4046], ["H", "2i", 0.4709, 0.7063, 0.5664], ["H", "2i", 0.4985, 0.7974, 0.9643], ["H", "2i", 0.5143, 0.88, 0.7159], ["O", "2i", 0.1399, 0.2812, 0.4016], ["N", "2i", 0.0944, 0.5744, 0.6964], ["S", "2i", 0.1932, 0.3712, 0.1296], ["S", "2i", 0.3399, 0.4154, 0.8401]], "relaxed_in": "r²SCAN+rVV10", "starting_structure": "a measured one from the Crystallography Open Database"}, "ground_state": {"method": "r²SCAN+rVV10", "program": "dft", "energy_above_hull_meV_per_atom": 166, "magnetic_order": "none"}, "notes_on_the_results": {"notes": ["Without the coupling, neither edge is a threefold level that lies clear of the other bands, so no split-off energy is given.", "The remaining notes are on the crystal's structure and ground state.", "Its volume ends 7% smaller than in the measured structure from which it began. The calculation leaves out thermal and zero-point expansion.", "In our tests on crystals of molecules, so narrow a gap in r²SCAN+rVV10 was typically 25 to 40% narrower than HSE06's, which may itself be too narrow."]}, "run_times": {"this_property": ["r²SCAN single point, 2 runs (54 atoms): 7 s (24 k-points) and 22 s (84 k-points) on 16 vCPUs.", "r²SCAN single point with band energies, 2 runs (54 atoms, 48 k-points): 12 s (bands at 29 k-points) and 83 s (bands at 156 k-points) on 16 vCPUs.", "r²SCAN+SOC single point with band energies (54 atoms, 36 k-points, with a search for the band edges over many further k-points): 36 s on 16 vCPUs (Intel Xeon).", "Together these used 43 vCPU-minutes."]}}